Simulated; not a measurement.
{"formula": "Be3Al2Si6O18", "space_group": "P6/mcc", "property": "the electronic and static permittivities, Born charges and optical vibrations at Γ", "method": {"name": "the dielectric response, starting from the crystal as relaxed in r²SCAN+rVV10", "program": "our DFT code", "run_in": "r²SCAN+rVV10", "as_run": ["Our DFT code calculated the response to a field by perturbation theory in r²SCAN, and the vibrations at Γ from displacements in r²SCAN+rVV10, for the relaxed crystal."], "by_quantity": ["birefringence: r²SCAN, of the electrons alone, at long wavelengths; in size", "electronic permittivity: r²SCAN", "refractive index: r²SCAN, of the electrons alone, at long wavelengths"], "in_general": "Perturbation theory gives the electronic permittivity and, except in most magnets, the Born charges. Where it can't take the ground state's functional, another stands in. Harmonic vibrations give the ions' part. Against measurements, r²SCAN's electronic permittivity was typically 5% off (HSE06's 2%), at worst 31% high or 66% low, and the top frequency 3%. Across 120 crystals, r²SCAN's static permittivity was typically 4% off below 20, and 21% above. Our DFT code gives the electrons' response and force constants. A repeat uses VASP. Our own scripts take slopes where runs give only forces or Berry phases, impose symmetry and sum rules, find the modes, and apply Gonze and Lee's formulas."}, "notes": ["Our DFT code calculated the response to a field by perturbation theory in r²SCAN, and the vibrations at Γ from displacements in r²SCAN+rVV10, for the relaxed crystal."], "structure": {"cell": {"a": 9.204, "c": 9.201}, "sites": [["Be", "6f", 0.5, 0, 0.25], ["Al", "4c", "1/3", "2/3", 0.25], ["Si", "12l", 0.1159, 0.3883, 0], ["O", "12l", 0.0738, 0.7631, 0], ["O", "24m", 0.1454, 0.4992, 0.1455]], "relaxed_in": "r²SCAN+rVV10", "starting_structure": "a measured one from the Crystallography Open Database"}, "values": {"electronic_permittivity": "2.42 (in r²SCAN)", "static_permittivity": 5.2, "refractive_index": "1.555 (in r²SCAN)", "birefringence": "0.002 (in r²SCAN)", "lowest_optical_vibration_at_Γ_in_cm⁻¹": 127, "highest_vibration_at_Γ_without_the_longitudinal_shift_in_cm⁻¹": 1263, "highest_vibration_at_Γ_with_the_longitudinal_shift_in_cm⁻¹": 1302}, "notes_on_the_results": {"notes": ["Electronic permittivity ε∞, with the ions held: 2.42 in the plane of a and b and 2.42 along c, with a mean of 2.42. Well below the gap and above the vibrations, the mean gives a refractive index of 1.555, and the birefringence is 0.002, with the lower index for a field along c.", "Born charges in e, as means over directions: Be +1.89 (principal values +1.29, +2.14 and +2.22), Al +3.03, Si +3.36 (principal values +3.03, +3.11 and +3.95), O1 −1.78 (principal values −3.22, −1.06 and −1.05), O2 −1.77 (principal values −2.38, −1.81 and −1.10).", "Static permittivity, with the ions free and the cell held: 5.17 in the plane of a and b and 5.40 along c, with a mean of 5.24. Of the 2.82 that the ions add to the mean, 0.59 comes from the vibration at 486 cm⁻¹ (kinetic energy 65% O, 18% Si and 14% Al), 0.36 from that at 515 cm⁻¹ (65% O, 22% Al and 11% Si) and 0.27 from that at 421 cm⁻¹ (68% O, 18% Be and 11% Si). The lowest vibration that adds 0.1 or more is at 364 cm⁻¹ (70% Al and 23% O), and adds 0.25. The polar vibrations' mean frequency, weighted by what each adds and taken over inverse squares, is 501 cm⁻¹. That leaves out those under 257 cm⁻¹, which together add only 0.06.", "Optical vibrations at Γ, without the longitudinal shift, run from 127 to 1263 cm⁻¹, and number 171. The lowest one's kinetic energy is 81% O and 10% Al, and the highest one's 80% O and 16% Si. With the field that a long polar wave brings, the highest frequency in any direction is 1302 cm⁻¹, and that vibration's kinetic energy is 71% O and 27% Si."]}, "run_times": {"this_calculation": ["Our DFT code, r²SCAN+rVV10 finite-difference Γ-point phonons with their ground state (58 atoms, 3×3×3 k-mesh): 15 min on 16 vCPUs (AMD EPYC).", "Our DFT code, r²SCAN DFPT permittivity and Born charges with their ground state (58 atoms, 3×3×3 k-mesh): 3.5 min on 16 vCPUs (Intel Xeon).", "Together these used 5.1 vCPU-hours."]}}